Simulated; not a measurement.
{"formula": "LaY3", "space_group": "R-3m", "property": "magnetic moments under pressure", "method": {"name": "r²SCAN, from cells of slightly less and more volume with the shape and atoms relaxed, at 0 K", "program": "dft", "known_error": "In our tests of r²SCAN on three strongly magnetic metals, the net moment's fall with pressure was within 12% of the measured one in two of them, but three times too small in YFe₂, and in 29 crystals whose d ln m/d ln V was 1 or more, another meta-GGA found no magnetic order in half, and typically differed by a factor of two in the rest."}, "notes": ["The remaining notes are on the crystal's structure and ground state.", "r²SCAN can give a metal moments that are too large, or that the real one lacks, and can choose the wrong order."], "values": {"log_moment_slope_with_log_volume": 1.11, "hydrostatic_bulk_modulus_GPa": 34.7}, "structure": {"cell": {"a": 7.38, "c": 26.708}, "sites": [["La", "3a", 0, 0, 0], ["La", "6c", 0, 0, 0.2215], ["Y", "9e", 0.5, 0, 0], ["Y", "18h", 0.1647, 0.8353, 0.5563]], "relaxed_in": "r²SCAN", "starting_structure": "a calculated one from the Alexandria database"}, "ground_state": {"method": "r²SCAN", "program": "dft", "energy_above_hull_meV_per_atom": 23, "magnetic_order": "antiferromagnetic"}, "notes_on_the_results": {"notes": ["With 2% less and more volume (steps of 0.02 in ln V), and the shape and atoms relaxed, in the same magnetic order, the pressure changes by +0.71 and −0.68 GPa, which is a bulk modulus of 34.7 GPa. Each 1% of volume changes a by 0.33% and c by 0.34%.", "The integral of the spin density's size, which is 0.60 μB per atom, changes by −2.36% when squeezed and by +2.07% when stretched, so d ln m/d ln V is 1.11."]}, "run_times": {"this_property": ["r²SCAN relaxation in a fixed cell, 5 runs (12 atoms, 245 k-points, spin-polarised): from 1.7 min (2 steps) to 6.7 min (4 steps) on 16 vCPUs (Intel Xeon), summing to 16 min."]}}